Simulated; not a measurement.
{"formula": "Ba2SeICl", "space_group": "P3m1", "property": "band gap", "method": {"name": "HSE06, without phonons or spin–orbit coupling, but for the values that name the coupling", "program": "dft", "known_error": "In our tests on 150 semiconductors to which it gave 1 to 4 eV, HSE06 missed the measured gap by 0.3 eV on average, and was up to about 1 eV too narrow in ionic ones."}, "notes": ["HSE06's band edges were sought on its k-mesh, at points where the ground state's bands lie at or near their edges, and where its own levels pointed to a narrower gap. So a place that symmetry doesn't fix is usually taken from those bands, and is only rough.", "The change that spin–orbit coupling makes to the gap is from HSE06 made self-consistent with it.", "In our tests on 16 gaps under 4 eV, HSE06 with the coupling was 0.2 eV narrower than measured on average, and it can be 1 eV narrower in an ionic crystal.", "Coordinates of k are in the reciprocal axes of the conventional cell."], "values": {"band_gap_eV": 3.94, "gap_type": "indirect", "valence_top_at": "near k = (0.38, 0.12, 0.2)", "conduction_bottom_at": "Γ", "least_direct_gap_eV": 3.98, "least_direct_gap_at": "Γ", "band_gap_with_spin_orbit_eV": 3.87, "least_direct_gap_with_spin_orbit_eV": 3.92}, "structure": {"cell": {"a": 5.272, "c": 8.117}, "sites": [["Ba", "1a", 0, 0, 0], ["Ba", "1b", "1/3", "2/3", 0.4661], ["Se", "1a", 0, 0, 0.3782], ["I", "1c", "2/3", "1/3", 0.7517], ["Cl", "1b", "1/3", "2/3", 0.069]], "relaxed_in": "r²SCAN+rVV10", "starting_structure": "a calculated one from the Alexandria database"}, "ground_state": {"method": "r²SCAN+rVV10", "program": "dft", "energy_above_hull_meV_per_atom": 127, "band_gap_eV": 3.44, "band_gap_with_spin_orbit_eV": 3.38, "magnetic_order": "none"}, "run_times": {"this_property": ["HSE06 single point with band energies, 2 runs (5 atoms, 36 k-points): 11 s (bands at 1 k-point) and 14 s (bands at 5 k-points) on 16 vCPUs (Intel Xeon).", "HSE06+SOC single point with band energies (5 atoms, 36 k-points, bands at 1 k-point): 67 s on 16 vCPUs (Intel Xeon).", "Together these used 25 vCPU-minutes."]}}